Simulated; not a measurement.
{"formula": "CeMgPd", "space_group": "P-62m", "property": "a calculation that gave no result", "of": {"calculation": "magnetocrystalline anisotropy", "settings": {"functional": "r2SCAN", "self-consistent": false}}, "method": {"name": "magnetocrystalline anisotropy, for the crystal as relaxed in r²SCAN", "program": "dft"}, "notes": ["The remaining notes are on the crystal's structure and ground state.", "r²SCAN leaves the 4f electron of trivalent Ce at the Fermi level, which can make an insulator a metal. A partly filled 4f shell has several states in r²SCAN, and a calculation can end in one that is up to 0.1 eV per atom above the lowest.", "r²SCAN can give a metal moments that are too large, or that the real one lacks, and can choose the wrong order."], "caution": "The crystal's structure or ground state is in some doubt; see the notes after the results.", "structure": {"cell": {"a": 7.712, "c": 4.069}, "sites": [["Ce", "3f", 0.4179, 0, 0], ["Mg", "3g", 0.7646, 0, 0.5], ["Pd", "1a", 0, 0, 0], ["Pd", "2d", "1/3", "2/3", 0.5]], "relaxed_in": "r²SCAN", "starting_structure": "a measured one from the Crystallography Open Database"}, "ground_state": {"method": "r²SCAN", "program": "dft", "energy_above_hull_meV_per_atom": 0, "magnetic_order": "ferromagnetic", "kind_of_order_is_decided_in_this_method": false}, "notes_on_the_results": {"notes": ["The anisotropy is not settled, since the spins' response to spin–orbit coupling could not be solved.", "The remaining notes are on the crystal's structure and ground state.", "The magnetic order is undecided, since the runs disagree on how the lowest states rank.", "The magnetic order is in doubt, since the runs that ranked the orders may have filled the orbitals differently.", "An earlier run with moments ended about 33 meV per atom below the ground state that is given, in a state of the electrons that the final runs didn't find again. So the crystal's energy is probably too high by about that, and the differences between its magnetic orders are in doubt."]}, "run_times": {"this_calculation": ["r²SCAN single point with force-theorem magnetic anisotropy, stopped by an error (9 atoms, 225 k-points, spin-polarised): 2.4 min on 16 vCPUs (AMD EPYC)."]}}